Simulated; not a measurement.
{"series": "MoF6* + B* → MoF5* + BF* on Mo(110)", "what_changes": "the layer that covers the face", "about": "These values are gathered from the members' own records, and the series may have further members that aren't given here. A pair of members is compared in the methods that have both. The methods disagree on it if two put it in opposite orders, each by more than any stated margin, and it's otherwise too close to tell if one is within that margin. Signs are counted likewise. A percentage is null where the mean size is within the margin. Agreement between methods doesn't show that they're right.", "quantities": [{"quantity": "the top above the reactants, in eV", "methods_and_checks": ["Plane-wave PAW DFT. rev-vdW-DF2 made the structures and vibrations, from starts that learned potentials proposed, and r²SCAN+rVV10, optB88-vdW and RPBE are single points on those structures. optB88-vdW is close kin to rev-vdW-DF2, so their agreement shows little. RPBE has no dispersion, so it binds large fragments too weakly, to the slab and to each other. A star marks what is adsorbed. Energies are electronic, with no zero-point energy unless they say so. PET-MAD ran with D3 dispersion. A covered cell keeps its whole layer, and no barrier to getting through that is counted. Against 15 barriers of small molecules on Ru, Rh, Ir and NiAl, derived from measurements (three are those of functionals that match molecular beams, one of them RPBE), the mean absolute error was 0.41 eV (46% of the mean size) in rev-vdW-DF2, 0.50 (55%) in r²SCAN+rVV10, 0.35 (39%) in optB88-vdW and 0.16 (18%) in RPBE. On average rev-vdW-DF2 put the 7 from the gas 0.56 eV (77%) too low, the 5 splittings on the surface 0.29 eV (31%) too low and the 3 recombinations 0.28 eV (22%) too high. In rev-vdW-DF2, 29 differences between them of over 0.2 eV (0.87 on average) were 58% off, and 86% had the right sign. So rev-vdW-DF2 missed our pass mark (0.2 eV and 25%, with differences under 50% off and 85% right in sign). RPBE met it. Trends between faces are barely tested. No measured case had a halogen, a precursor or a large ligand, or was on Mo or a silicide. That check is of clean faces. Among spectators only two values were checked, water's binding among O on Ru and CO's barrier to burning among O on Rh (with 0.44 of a layer, against the measured 0.5), and the mean absolute error was 0.18 eV (20% of the mean size) in rev-vdW-DF2, 0.33 (37%) in r²SCAN+rVV10, 0.18 (21%) in optB88-vdW and 0.27 (30%) in RPBE. These are too few for a pass."], "members": [{"member": "none", "r²SCAN+rVV10": 1.13, "optB88-vdW": 0.89, "RPBE": 0.62}, {"member": "B*, 26 in the cell, or 23.2 a nm²", "note": "On the lowest proposed path DFT couldn't converge this step's saddle, so the barrier is only an estimate, which may be too high or too low. Its own record lists doubts.", "rev-vdW-DF2": 0.3, "r²SCAN+rVV10": 0.46, "optB88-vdW": 0.28, "RPBE": -0.06}]}]}